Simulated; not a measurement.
{"formula": "HfNiIrGa", "space_group": "F-43m", "property": "Bader charges", "method": {"name": "r²SCAN, with Bader's analysis of the density", "program": "our DFT code", "known_error": "In our tests on over 100 crystals, our DFT code's and VASP's mean charges of an element differed by 0.01 e in the median, and by about 0.3 e at most, in perchlorates, where our DFT code's match a calculation with all the electrons."}, "notes": ["A Bader charge is not an oxidation state: in a salt it's usually smaller, and in an alloy it also counts how the atoms share the space.", "Our own script averages the atoms' charges, and gives any maximum of the density on a bond between two like atoms of a non-metal or metalloid to those atoms.", "Electrons between the atoms, as in an electride, count as an atom's unless the density has a maximum there.", "The values leave out spin–orbit coupling.", "The remaining notes are on the crystal's structure and ground state.", "r²SCAN can give a metal moments that are too large, or that the real one lacks, and can choose the wrong order."], "values": {"mean_charges_e": {"Hf": 1.7, "Ni": -0.32, "Ir": -1.74, "Ga": 0.35}, "mean_basin_volumes_Å3": {"Hf": 12.1, "Ni": 13.1, "Ir": 21.6, "Ga": 12.7}}, "structure": {"cell": {"a": 6.197}, "sites": [["Hf", "4a", 0, 0, 0], ["Ni", "4c", 0.25, 0.25, 0.25], ["Ir", "4d", 0.75, 0.75, 0.75], ["Ga", "4b", 0.5, 0.5, 0.5]], "relaxed_in": "r²SCAN", "starting_structure": "a calculated one from the Alexandria database"}, "ground_state": {"method": "r²SCAN", "program": "our DFT code", "energy_above_hull_meV_per_atom": 56, "magnetic_order": "antiferromagnetic"}, "notes_on_the_results": {"notes": ["The remaining notes are on the crystal's structure and ground state.", "Spin–orbit coupling takes the ground state's density of states at the Fermi level from 0.16 to 0.22 per eV per atom."]}, "run_times": {"this_property": ["Our DFT code, r²SCAN single point with Bader charges (8 atoms, 2,048 k-points, spin-polarised): 99 s on 16 vCPUs (Intel Xeon)."]}}